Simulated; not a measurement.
{"formula": "HoVO4", "space_group": "I4_1/amd", "property": "surface energy and band edges", "of": {"face": "(1 0 0)", "termination": "O, with HoVO2 at 1.31 Å beneath it as cut"}, "method": {"name": "r²SCAN on a slab, with HSE06 for the band edges that are marked so", "program": "our DFT code", "known_error": "In our tests on ten faces, ionisation energies were on average 0.4 eV off in HSE06 and 0.8 in r²SCAN, and up to 1.1 and 1.7 too low (MgO), and seven faces' affinities 0.3 and 0.4 eV off on average, and up to 0.9 and 1.2; the surface energy is untested."}, "notes": ["The band edges are the crystal's own, and leave out the face's states in the gap.", "The cut breaks 9.0 Ho–O (2.28 Å) bonds per nm², for the two new faces together.", "The band edges leave out the 4f levels of Ho, which may really lie in the gap and set the ionisation energy or the affinity.", "The slab is bare and stoichiometric. A learned potential (PET-OMat) chose its cut and starting positions, from which r²SCAN relaxed it, with its middle held. A reconstruction may have been missed.", "The remaining notes are on the crystal's structure and ground state.", "Ho is calculated as trivalent, with its 4f electrons held in the core, so their moment and levels are left out. Its PAW file is pslibrary's, regenerated with an added f projector that was set by agreement with VASP.", "The gap in r²SCAN is usually too narrow, but the 4f levels that are left out, above all Pr's and Tb's, can really lie inside a wide gap, and make the real one narrower still."], "caution": "The crystal's structure or ground state is in some doubt; see the notes after the results.", "values": {"surface_energy_J_per_m2": 0.67, "ionisation_energy_eV": 8.02, "electron_affinity_eV": 4.69, "ionisation_energy_hse06_eV": 8.76, "electron_affinity_hse06_eV": 4.27, "gap_at_face_eV": 2.93, "filled_surface_states_above_valence_top_eV": 0.4, "tensile_surface_stress_averaged_over_directions_N_per_m": 1.5, "outer_atoms_move_out_from_slab_middle_A": {"O": -0.06}}, "structure": {"origin_choice": 2, "cell": {"a": 7.09, "c": 6.25}, "sites": [["Ho", "4a", 0, 0.75, 0.125], ["V", "4b", 0, 0.25, 0.375], ["O", "16h", 0, 0.0653, 0.2001]], "relaxed_in": "r²SCAN", "starting_structure": "a measured one from the Crystallography Open Database", "slab": {"atoms": 60, "thickness_A": 17.7, "surface_cell": {"a": 6.25, "b": 7.09, "gamma": 90.0}}}, "ground_state": {"method": "r²SCAN", "program": "our DFT code", "energy_above_hull_meV_per_atom": 0, "magnetic_order_without_4f_moments": "none"}, "notes_on_the_results": {"notes": ["The remaining notes are on the crystal's structure and ground state.", "Only estimates put some other structures of this formula higher, so one may still be lower. They rest partly on a stored DFT result in our DFT code's r²SCAN+rVV10, shifted by a fit to the scale of our DFT code's r²SCAN, and partly on structures that a learned potential relaxed, and DFT didn't."]}, "run_times": {"this_property": ["The learned potential PET-OMat, first guess at the structure, which DFT may not use (12 atoms): 19 s on 4 vCPUs (Intel Xeon).", "The learned potential PET-OMat, screening and relaxations of candidate slabs, 3 runs (at most 128 atoms): from 92 s (1 face) to 9.9 min (13 faces) on 16 vCPUs (AMD EPYC), summing to 13 min.", "Our DFT code, r²SCAN relaxation in a fixed cell, 6 runs (9 k-points, cell with vacuum): from 15 s (36 atoms, 6 steps) to 23 s (60 atoms, 5 steps) on 16 vCPUs (AMD EPYC), summing to 1.8 min.", "Our DFT code, r²SCAN single point, 7 runs: from 11 s (12 atoms, 80 k-points) to 33 s (36 atoms, 12 k-points, cell with vacuum) on 4 vCPUs (AMD EPYC), summing to 2.4 min.", "Our DFT code, r²SCAN single point, 5 runs (cell with vacuum): from 13 s (36 atoms, 16 k-points) to 24 s (48 atoms, 16 k-points) on 16 vCPUs (AMD EPYC), summing to 84 s.", "Our DFT code, r²SCAN single point with band energies, 3 runs (cell with vacuum): from 24 s (60 atoms, 12 k-points, bands at 16 k-points) to 52 s (60 atoms, 16 k-points, bands at 24 k-points) on 16 vCPUs (AMD EPYC), summing to 1.9 min.", "Our DFT code, r²SCAN single point with band energies, 2 runs (12 atoms, bands at 1 k-point): 7 s (32 k-points) and 7 s (45 k-points) on 4 vCPUs (AMD EPYC).", "Our DFT code, HSE06 single point with band energies (12 atoms, 32 k-points, bands at 1 k-point): 22 s on 16 vCPUs (Intel Xeon).", "Our DFT code, HSE06 single point, 3 runs (36 atoms, cell with vacuum): from 4.7 min to 5.5 min (both of those: 9 k-points) on 16 vCPUs (AMD EPYC), summing to 15 min.", "Together these used 9.2 vCPU-hours.", "These runs were for 3 cuts of its faces together."]}}